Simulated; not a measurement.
{"formula": "Li2Y2Ge3", "space_group": "Cmcm", "property": "Bader charges", "method": {"name": "r²SCAN, with Bader's analysis of the density", "program": "our DFT code", "known_error": "In our tests on over 100 crystals, our DFT code's and VASP's mean charges of an element differed by 0.01 e in the median, and by about 0.3 e at most, in perchlorates, where our DFT code's match a calculation with all the electrons."}, "notes": ["Sites are numbered by element in the order of the structure's list, and are given only where an element's atoms differ by 0.05 e or more.", "A Bader charge is not an oxidation state: in a salt it's usually smaller, and in an alloy it also counts how the atoms share the space.", "Our own script averages the atoms' charges, and gives any maximum of the density on a bond between two like atoms of a non-metal or metalloid to those atoms.", "Electrons between the atoms, as in an electride, count as an atom's unless the density has a maximum there."], "structure": {"cell": {"a": 4.311, "b": 18.269, "c": 6.793}, "sites": [["Li", "8f", 0, 0.1924, 0.0613], ["Y", "4c", 0, 0.3437, 0.25], ["Y", "4c", 0, 0.5537, 0.25], ["Ge", "4c", 0, 0.7213, 0.25], ["Ge", "8f", 0, 0.063, 0.5648]], "relaxed_in": "r²SCAN", "starting_structure": "a calculated one, made by putting other elements into a structure from the Materials Project or the Crystallography Open Database and relaxing it with the learned potential PET-OMat"}, "values": {"mean_charges_e": {"Li": 0.83, "Y": 1.61, "Ge": -1.63}, "charges_of_unlike_sites_e": {"Y1": 1.58, "Y2": 1.64, "Ge1": -2.34, "Ge2": -1.27}, "mean_basin_volumes_Å3": {"Li": 3.3, "Y": 17.1, "Ge": 31.0}}, "ground_state": {"method": "r²SCAN", "program": "our DFT code", "energy_above_hull_meV_per_atom": 0, "magnetic_order": "none"}, "run_times": {"this_property": ["Our DFT code, r²SCAN single point with Bader charges (14 atoms, 360 k-points): 23 s on 16 vCPUs (Intel Xeon)."]}}